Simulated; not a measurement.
{"title": "On bare hexagonal La₂O₃(0001), one La atom takes 3 Cl and then 2 NH₃", "sort": "ligand addition", "process": "A model of a step in thermal atomic layer etching. Materials and reagents are varied systematically, so this pair needn't be a known or workable etch.", "surface": "bare hexagonal La₂O₃(0001). The reacting atom is one of the top La atoms, chosen for its low coordination. It starts with 6 O as neighbours.", "notation": "Each energy is that of its equation's right side less the left, so it's negative where energy is released. What isn't in square brackets is a gas.", "series": [{"series": "On oxides, a metal atom takes 3 Cl and then 2 NH₃", "what_changes": "the surface", "here": "bare hexagonal La₂O₃(0001)"}, {"series": "On bare hexagonal La₂O₃(0001), one La atom takes 3 Cl and then 2 of a neutral base", "what_changes": "the ligand", "here": "NH₃"}, {"series": "On bare hexagonal La₂O₃(0001), one La atom takes 3 Cl and then one NH₃ after another", "what_changes": "their number", "here": 2}], "method": {"slab": "The slab was cut from the bulk crystal, with 2 layers of five planes, of which the lowest is held. Its back is bare and relaxed. For this record DFT relaxed all but the 45 held atoms of the slab's 90 (La₃₆O₅₄), in a periodic cell of 11.79 by 11.79 Å at 120° (1.20 nm²) that is 30 Å high.", "dft": "Plane-wave PAW DFT in our DFT code, with a cutoff of 570 eV (around which the plane waves fade out), a 2×2 mesh of k-points shifted from Γ by 0.5 and 0.5 of a step, Gaussian smearing of 0.02 eV and a dipole correction. Each gas is one molecule in a box, at the same cutoff. Structures were converged on r²SCAN+rVV10's own forces, to 0.03 eV/Å unless a doubt says otherwise, by our optimiser, in which a learned potential only chooses the next point. Each energy is then a single point with a search for lower electronic states, magnetic ones included. The values in HSE06-D3(BJ), rev-vdW-DF2, RPBE and ωB97M-V are such single points on r²SCAN+rVV10's structures, and not those methods' own minima or saddles. RPBE has no dispersion term, so can put a state that dispersion binds, as it does a large adsorbed molecule, far too high.", "search": "Each changed surface was searched with the potential PET-MAD-S 1.6, learned from r²SCAN without spin, with D3(BJ) added, in 480 to 1056 relaxations from random starts, short hot dynamics, ligands placed anew, hops of anions and hops of protons. Only forms in which every ligand is whole and bonded to the reacting atom, and no other metal atom has moved by over 1.6 Å, were counted. Those counts include a deeper search, from new starts and with more moves of anions, for the surface with 3 Cl and 1 NH₃ on its La atom and 3 H on its O atoms, the surface with 3 Cl and 2 NH₃ on its La atom and 3 H on its O atoms and the surface without its La atom and with 3 H in its place. Some of its starts had the Cl and OH where other ligands' searches had put them. The vacancy was also searched without the limit on moves, which gained 0.1 eV at most. More starts were then made from these states' forms and their relatives' (with other ligands, or more or fewer, on this slab or a like one), and most were first relaxed and ranked with a second learned potential. Such a start led DFT to the given form of [the surface with 3 Cl and 2 NH₃ on its La atom and 3 H on its O atoms]. This record's counts and times leave out that ranking, and the starts that weren't kept. Molecules' shapes and spins were searched with the learned potential OrbMol-v2. DFT relaxed the lowest one or few of each, and its own lowest is given. A lower form may exist.", "crystal": "The bulk crystal is La₂O₃ in the space group P-3m1, relaxed in r²SCAN+rVV10, with a 6×6×3 mesh of k-points."}, "known_errors": ["This sort of step hasn't been checked against measurements on surfaces.", "A search with twice the effort and another seed led DFT to a form of one of the changed surfaces over 0.1 eV lower in 11 of 46 repeated cases (by up to 1.33 eV). Those repeats were made without any deeper search. On halides, slabs with 1.5 to 2.1 times the atoms changed 12 cases' energies by 0.076 eV on average (2.1% of their mean size), and by at most 0.22. VASP, on the same structures and where it found the same total moments, changed 26 cases' energies by 0.035 eV on average (1.3% of their mean size), and by at most 0.18. A finer k-mesh changed 24 cases' energies by 0.007 eV on average (0.2% of their mean size), and by at most 0.08.", "With two or more ligands on the atom, one search alone can miss a far lower form. ", "Molecules and crystals passed our check of the changes between like cases, against measured or tabulated enthalpies, which include the vibrations that these energies lack. r²SCAN+rVV10's mean errors, with their shares of the enthalpies' mean size, were 0.17 eV (5%) for 19 sublimations of halides, 0.10 eV (9%) for 13 gaseous dimers and adducts, 0.31 eV (33%) for 9 gas reactions that each exchange two to four F for Cl (half of it from InF₃ alone) and 0.33 eV (35%) for 4 reactions that form gaseous acetylacetonates. In the first two groups its values mostly lie above the enthalpies. On r²SCAN+rVV10's structures the four shares were 4, 8, 50 and 52% in HSE06-D3(BJ); 11, 10, 39 and 46% in rev-vdW-DF2; 43, 42, 41 and 53% in RPBE; 4, 5, 35 and 24% in ωB97M-V.", "Energies are electronic ones, extrapolated to no smearing, with no zero-point, thermal or entropy terms and no spin–orbit coupling. They hold for this slab and coverage, and the slab's size wasn't varied for this case.", "These are differences between minima. No barrier was calculated, nor any decomposition of the ligands, and each gas is the one written molecule, though some would condense or form larger ones."], "values": [{"quantity": "energy to take up the last ligand", "definition": "[the surface with 3 Cl and 1 NH₃ on its La atom and 3 H on its O atoms] + NH₃ → [the surface with 3 Cl and 2 NH₃ on its La atom and 3 H on its O atoms]", "eV": {"r²SCAN+rVV10": -0.54, "HSE06-D3(BJ)": -0.43, "rev-vdW-DF2": -0.38, "ωB97M-V": -0.54}}, {"quantity": "energy for the atom to leave with its ligands", "definition": "[the surface with 3 Cl and 2 NH₃ on its La atom and 3 H on its O atoms] → [the surface without its La atom and with 3 H in its place] + LaCl₃(NH₃)₂", "eV": {"r²SCAN+rVV10": 4.28, "HSE06-D3(BJ)": 4.53, "rev-vdW-DF2": 3.54, "ωB97M-V": 4.31}}, {"quantity": "energy of the whole removal from this site", "definition": "[the starting surface] + 3 HCl + 2 NH₃ → [the surface without its La atom and with 3 H in its place] + LaCl₃(NH₃)₂", "eV": {"r²SCAN+rVV10": -3.31, "HSE06-D3(BJ)": -3.27, "rev-vdW-DF2": -3.03, "RPBE": -3.44, "ωB97M-V": -3.27}, "agreement": "The 4 methods with dispersion agree on the sign, and span 0.28 eV, or 8% of r²SCAN+rVV10's value. RPBE, without dispersion, has the same sign as r²SCAN+rVV10."}, {"quantity": "energy of the whole removal from the bulk crystal", "definition": "[one La atom's share of the bulk crystal] + 3 HCl + 2 NH₃ → LaCl₃(NH₃)₂ + 1.5 H₂O", "eV": {"r²SCAN+rVV10": -1.78, "HSE06-D3(BJ)": -1.7, "rev-vdW-DF2": -1.64, "RPBE": -2.34, "ωB97M-V": -1.7}, "agreement": "The 4 methods with dispersion agree on the sign, and span 0.14 eV, or 8% of r²SCAN+rVV10's value. RPBE, without dispersion, has the same sign as r²SCAN+rVV10."}], "notes": ["In the search for the surface with 3 Cl and 1 NH₃ on its La atom and 3 H on its O atoms, the learned potential met a form 0.57 eV below its own lowest, in which a ligand was no longer bonded to the reacting atom, and which DFT didn't calculate. That form was passed over, so the state may be metastable.", "In the search for the surface with 3 Cl and 2 NH₃ on its La atom and 3 H on its O atoms, the learned potential met a form 0.81 eV below the given one, in which a ligand was no longer bonded to the reacting atom, and which DFT didn't calculate. That form was passed over, so the state may be metastable.", "With 3 Cl and 2 NH₃, a ligand is mainly bonded to a neighbouring La atom."], "states": {"about": "All of these are r²SCAN+rVV10's, unless a key names another method. An atom's number is its place in the cell, and a bonded neighbour is any atom within about 1.3 times the sum of the covalent radii. A slab's gap and edges are those of the whole thin slab at its k-points, surface states and underside included, so they aren't the material's own. Those points omit Γ, so they can overstate even the slab's gap, and serve only to compare states. Where a molecule has no bound empty level, its LUMO is a state of its box. The dipole is the whole cell's, and is positive where its positive end is on top. Numbers differ from state to state. Positions are those of the reacting atom, its ligands and their bonded neighbours, or of the atoms around a vacancy, with the vacuum along +z.", "each": [{"state": "the starting surface", "formula": "La₃₆O₅₄", "bonded_neighbours_Å": {"La78": "O87 2.35, O90 2.35, O86 2.35, O69 2.72, O70 2.72, O72 2.72"}, "bonds_that_tie_it_to_the_surface_Å": {"La78": [2.35, 2.35, 2.35, 2.72, 2.72, 2.72]}, "bader_charges_e": {"La78": 2.09}, "gap_eV": {"r²SCAN+rVV10": 4.45, "HSE06-D3(BJ)": 5.39}, "band_edges_from_the_vacuum_eV": {"r²SCAN+rVV10": {"highest_filled": -5.74, "lowest_empty": -1.29}, "HSE06-D3(BJ)": {"highest_filled": -6.37, "lowest_empty": -0.98}}, "dipole_e_Å": 0.01, "positions_Å": "O69 0.00 6.80 14.16; O70 1.96 10.20 14.16; O72 3.92 6.80 14.16; La78 1.96 7.94 15.67; O86 1.96 5.67 16.27; O87 0.00 9.07 16.27; O90 3.92 9.07 16.27"}, {"state": "the surface with 3 Cl and 1 NH₃ on its La atom and 3 H on its O atoms", "formula": "La₃₆NH₆O₅₄Cl₃", "other_starts_relaxed_by_dft_lie_higher_by_eV": [0.09, 0.1, 0.13, 0.17], "bonded_neighbours_Å": {"La78": "O87 2.31, O86 2.37, O90 2.37, N95 2.72, Cl93 2.99, Cl91 3.03, Cl94 3.34", "H92": "O72 1.00, La81 2.65, La63 2.66", "H99": "O70 1.00, La63 2.66", "H100": "O89 0.97"}, "bonds_that_tie_it_to_the_surface_Å": {"La78": [2.31, 2.37, 2.37]}, "ligands'_bonds_to_metal_atoms_Å": ["Cl: Cl91–La77 2.91, Cl91–La78 3.03", "Cl: Cl93–La74 2.97, Cl93–La75 3.09, Cl93–La78 2.99", "Cl: Cl94–La78 3.34, Cl94–La79 3.00, Cl94–La81 3.02", "NH₃: N95–La78 2.72"], "rise_from_its_starting_place_Å": 1.15, "bader_charges_e": {"La78": 2.12, "Cl91": -0.78, "Cl93": -0.77, "Cl94": -0.79, "N95": -1.13, "sum over the ligands": -2.29}, "gap_eV": {"r²SCAN+rVV10": 4.27, "HSE06-D3(BJ)": 5.29}}, {"state": "the surface with 3 Cl and 2 NH₃ on its La atom and 3 H on its O atoms", "formula": "La₃₆N₂H₉O₅₄Cl₃", "other_starts_relaxed_by_dft_lie_higher_by_eV": [0.07, 0.07], "bonded_neighbours_Å": {"La78": "O90 2.32, O87 2.38, O86 2.39, N97 2.76, N101 2.99, Cl95 3.02, Cl94 3.10, Cl96 3.40", "H91": "O69 0.99, La60 2.67", "H92": "O70 1.00, La60 2.61", "H93": "O72 0.99, La59 2.67"}, "bonds_that_tie_it_to_the_surface_Å": {"La78": [2.32, 2.38, 2.39]}, "ligands'_bonds_to_metal_atoms_Å": ["Cl: Cl94–La76 3.12, Cl94–La78 3.10, Cl94–La79 2.96", "Cl: Cl95–La77 3.08, Cl95–La78 3.02, Cl95–La81 3.13", "Cl: Cl96–La75 2.90, Cl96–La76 3.27, Cl96–La78 3.40", "NH₃: N97–La78 2.76", "NH₃: N101–La74 3.15, N101–La78 2.99"], "rise_from_its_starting_place_Å": 1.34, "bader_charges_e": {"La78": 2.13, "Cl94": -0.78, "Cl95": -0.8, "Cl96": -0.79, "N97": -1.12, "N101": -1.19, "sum over the ligands": -2.33}, "gap_eV": {"r²SCAN+rVV10": 4.07, "HSE06-D3(BJ)": 5.03}, "band_edges_from_the_vacuum_eV": {"r²SCAN+rVV10": {"highest_filled": -5.49, "lowest_empty": -1.41}, "HSE06-D3(BJ)": {"highest_filled": -6.12, "lowest_empty": -1.09}}, "dipole_e_Å": 0.01, "positions_Å": "La59 1.96 5.66 12.69; La60 -0.01 9.08 12.69; O69 -0.16 6.65 14.04; O70 2.08 10.27 13.95; O72 4.00 6.84 13.99; La74 0.07 4.52 15.71; La75 -2.01 8.02 15.74; La76 -0.06 11.36 15.81; La77 4.01 4.44 15.74; La78 1.98 7.95 17.01; La79 3.97 11.34 15.75; La81 5.85 7.95 15.77; O86 2.08 5.95 15.71; O87 0.45 8.83 15.41; O90 3.81 9.01 16.06; H91 0.33 7.28 14.62; H92 1.69 9.62 14.60; H93 3.30 6.81 14.69; Cl94 2.11 10.89 18.01; Cl95 4.36 6.44 18.06; Cl96 -0.95 9.26 18.14; N97 2.06 8.25 19.75; H98 2.88 8.83 19.89; H99 2.15 7.46 20.38; H100 1.26 8.82 20.05; N101 0.13 6.09 18.44; H102 0.40 5.36 19.08; H103 -0.06 6.92 19.00; H104 -0.79 5.86 18.04"}, {"state": "NH₃", "formula": "NH₃", "bader_charges_e": {"N1": -1.05}}, {"state": "the surface without its La atom and with 3 H in its place", "formula": "La₃₅H₃O₅₄", "other_starts_relaxed_by_dft_lie_higher_by_eV": [0.25, 0.39, 0.44], "bonded_neighbours_Å": {"H90": "O85 0.96", "H91": "O86 0.96", "H92": "O89 0.96", "O85": "H90 0.96, La77 2.44, La74 2.44", "O86": "H91 0.96, La76 2.44, La75 2.45", "O89": "H92 0.96, La78 2.44, La80 2.45", "O70": "La61 2.47, La78 2.58, La76 2.59, La63 2.83, La60 2.84", "O72": "La62 2.45, La80 2.49, La77 2.66, La63 2.74, La59 2.90", "O69": "La56 2.45, La75 2.50, La74 2.65, La60 2.75, La59 2.90"}, "gap_eV": {"r²SCAN+rVV10": 4.36, "HSE06-D3(BJ)": 5.16}, "dipole_e_Å": 0.13, "positions_Å": "O69 -0.36 6.74 14.15; O70 1.97 10.51 14.17; O72 4.28 6.75 14.15; O85 1.96 5.69 15.98; O86 -0.29 9.24 16.77; O89 4.24 9.26 16.80; H90 1.97 6.66 15.94; H91 0.30 8.89 17.44; H92 3.72 8.95 17.55"}, {"state": "LaCl₃(NH₃)₂", "formula": "LaN₂H₆Cl₃", "bonded_neighbours_Å": {"La1": "Cl2 2.63, Cl4 2.65, Cl3 2.65, N5 2.68, N9 2.68"}, "bader_charges_e": {"La1": 2.09, "Cl2": -0.74, "Cl3": -0.74, "Cl4": -0.74, "N5": -1.14, "N9": -1.14}, "homo_lumo_gap_eV": {"r²SCAN+rVV10": 5.33, "HSE06-D3(BJ)": 6.42}, "positions_Å": "La1 9.14 9.26 8.79; Cl2 9.45 10.05 6.30; Cl3 7.41 7.34 9.39; Cl4 10.54 10.37 10.74; N5 7.20 10.83 9.74; H6 7.57 11.31 10.55; H7 6.45 10.22 10.06; H8 6.78 11.53 9.14; N9 10.93 7.29 9.09; H10 11.53 7.55 9.87; H11 11.53 7.02 8.32; H12 10.41 6.46 9.38"}, {"state": "HCl", "formula": "HCl", "bonded_neighbours_Å": {"H1": "Cl2 1.28"}, "bader_charges_e": {"H1": 0.29, "Cl2": -0.29}}, {"state": "H₂O", "formula": "H₂O", "bonded_neighbours_Å": {"H1": "O2 0.96"}, "bader_charges_e": {"H1": 0.57, "O2": -1.14}}]}, "run_times": ["r²SCAN+rVV10 relaxation in our DFT code, with the learned potential PET-MAD choosing the steps, 19 runs (90 to 104 atoms): 78 to 551 s each on 16 vCPUs (AMD EPYC, AMD EPYC 9755, Intel Xeon 6975P-C).", "r²SCAN+rVV10 single point in our DFT code, with a search for lower electronic states, 19 runs (90 to 104 atoms): 153 to 444 s each on 16 vCPUs (AMD EPYC, AMD EPYC 9755).", "search for low forms with the learned potential PET-MAD and D3(BJ), 21 runs (90 to 109 atoms): 793 to 4,721 s each on 16 vCPUs (AMD EPYC, Intel Xeon).", "search for low forms with the learned potential PET-MAD and D3(BJ) (90 atoms): 1,950 s on 32 vCPUs (AMD EPYC).", "rev-vdW-DF2 single point in our DFT code, with a search for lower electronic states, 5 runs (90 to 104 atoms): 117 to 318 s each on 16 vCPUs (AMD EPYC, AMD EPYC 9755, Intel Xeon 6975P-C).", "RPBE single point in our DFT code, with a search for lower electronic states, 5 runs (90 to 104 atoms): 108 to 353 s each on 16 vCPUs (AMD EPYC, AMD EPYC 9755).", "HSE06-D3(BJ) single point in our DFT code, with a search for lower electronic states, 3 runs (90 to 92 atoms): 26 to 36 s each on one H200.", "ωB97M-V single point in our DFT code, with a search for lower electronic states, 2 runs (90 to 92 atoms): 84 to 90 s each on one H200.", "HSE06-D3(BJ) single point in our DFT code, with a search for lower electronic states, 2 runs (100 to 104 atoms): 30 to 33 s each on one H100.", "ωB97M-V single point in our DFT code, with a search for lower electronic states, 3 runs (92 to 104 atoms): 91 to 99 s each on one H100.", "search for a molecule's low forms with the learned potential OrbMol-v2, 4 runs (2 to 12 atoms): 8 to 20 s each on 8 vCPUs (AMD EPYC, Intel Xeon).", "r²SCAN+rVV10 relaxation of a molecule in our DFT code, with the learned potential OrbMol-v2 choosing the steps, 4 runs (2 to 12 atoms): 13 to 83 s each on 16 vCPUs (AMD EPYC, Intel Xeon).", "r²SCAN+rVV10 single point of a molecule in our DFT code, with a search for lower electronic states, 4 runs (2 to 12 atoms): 32 to 203 s each on 8 vCPUs (AMD EPYC, Intel Xeon).", "rev-vdW-DF2 single point of a molecule in our DFT code, with a search for lower electronic states, 4 runs (2 to 12 atoms): 18 to 56 s each on 8 vCPUs (AMD EPYC).", "RPBE single point of a molecule in our DFT code, with a search for lower electronic states, 4 runs (2 to 12 atoms): 9 to 33 s each on 8 vCPUs (AMD EPYC).", "HSE06-D3(BJ) single point of a molecule in our DFT code, with a search for lower electronic states, 3 runs (2 to 4 atoms): 17 to 23 s each on 8 vCPUs (AMD EPYC).", "ωB97M-V single point of a molecule in our DFT code, with a search for lower electronic states, 3 runs (2 to 4 atoms): 60 to 68 s each on 8 vCPUs (AMD EPYC).", "a run of our DFT code that needed more memory (92 atoms): 259 s on 16 vCPUs (AMD EPYC).", "HSE06-D3(BJ) single point of a molecule in our DFT code, with a search for lower electronic states (12 atoms): 105 s on 16 vCPUs (Intel Xeon).", "ωB97M-V single point of a molecule in our DFT code, with a search for lower electronic states (12 atoms): 196 s on 16 vCPUs (Intel Xeon).", "r²SCAN+rVV10 single point of the bulk crystal in our DFT code, with a search for lower electronic states (5 atoms): 5 s on 16 vCPUs (AMD EPYC).", "rev-vdW-DF2 single point of the bulk crystal in our DFT code, with a search for lower electronic states (5 atoms): 4 s on 16 vCPUs (AMD EPYC).", "RPBE single point of the bulk crystal in our DFT code, with a search for lower electronic states (5 atoms): 5 s on 16 vCPUs (AMD EPYC).", "HSE06-D3(BJ) single point of the bulk crystal in our DFT code, with a search for lower electronic states (5 atoms): 13 s on one H200.", "ωB97M-V single point of the bulk crystal in our DFT code, with a search for lower electronic states (5 atoms): 15 s on one H200."]}